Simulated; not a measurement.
{"defect": "interstitial H", "place": "4.1 Å into the Si from interface 1, the (001) interface of Si₀.₇₅Ge₀.₂₅ under Si", "stack": "Si on Si₀.₇₅Ge₀.₂₅(001)", "series": ["interstitial H in a stack of Si on Si₀.₇₅Ge₀.₂₅(001), by its depth at interface 1, the (001) interface of Si₀.₇₅Ge₀.₂₅ under Si"], "model": "The clean cell has 240 atoms and is 12.3 × 12.3 Å in the plane. It repeats 16 Å of Si₀.₇₅Ge₀.₂₅ and 16 Å of Si, with no vacuum. The cell is a coherent (001) superlattice of 16 Å of Si₀.₇₅Ge₀.₂₅ and 16 Å of Si, with Si₀.₇₅Ge₀.₂₅'s r²SCAN lattice constant in the plane (a = 5.495 Å). The Si is stretched by 0.9%. The alloy is quasi-random, with nearly its mean composition in each plane, and its band edges are those of a small cell that was chosen to match larger random ones'. It was built from the ideal lattices, and r²SCAN relaxed its atoms and, with the alloy ordered, its period.", "method": "Plane-wave PAW DFT in our DFT code, with waves that fade out about a cutoff of 510 eV and end at 561, the one k-point (¼, ¼, ¼) and 0.01 eV of Gaussian smearing. The meta-GGA r²SCAN and the screened hybrid HSE06 each relaxed all the atoms, at a fixed lattice. The learned potential PET-MAD, which knows no charge, relaxed 64 starts near this site and proposed 28 forms. Rough neutral single points, and then the relaxed states' orbitals, suggested which charges could be stable with the Fermi level between about -0.2 and 1.1 eV on HSE06's scale below. No charge past ±4 was tried, nor past ±2 in a cell that differs from the clean one only by an O atom or an added H. r²SCAN relaxed the likeliest forms, and some that were built by rule, with the charge +1, 0 or −1. In each charge that it held, it also relaxed any new form among the lowest two that another learned potential found from those forms and 32 or more distortions. That search had two rounds, whose starts and forms are counted together, repeats included. The second had more and other distortions, and handed up to twice as many forms to r²SCAN. HSE06 relaxed the lowest of them and further starts, with the charge +1, 0 or −1. Each charge's lowest state was then solved again, in every functional, with a free spin and a search for lower electronic states. A charge counts only if it stays at the defect. Its periodic images are removed by this study's own solution of Komsa and Pasquarello's model, with a Gaussian charge and a fitted dipole between layers of calculated permittivity, lined up at the far atoms. As a check, HSE06 relaxed each state again in a cell of twice the area, without that search. A layer's band edges are calculated apart, in the same functional on a k-mesh, and lined up by the potential at its inner atoms. They are the bulk material's, and lack a thin layer's confinement, though a monolayer's are those of the lone sheet. A crystal's have r²SCAN's shift from spin–orbit coupling, which nothing else has, and a glass's lie in the tails of its bands. No energy has vibrations or temperature.", "known_errors": "Against 10 measured levels of dangling bonds at Si and SiC under SiO₂, HSE06 was 0.58 eV off on average (28% of the gap). That failed our check, as it did no better between like cases than predicting no change. On Si its +1/0 levels were on average 0.31 eV too low (28%), and its 0/−1 levels 0.13 eV too high (12%). On SiC those of a C adatom over a second-layer C, which may not be the measured centre, were 2.01 eV too high (62%). Against 46 measured levels of main-group defects in bulk crystals, placed in the middle of such stacks' channels, HSE06 gave a value for 43, and was 0.13 eV off on average (7% of the gap). That missed our marks, but beat predicting no change between like cases. Against 24 measured levels of transition metals placed likewise, HSE06 was 0.18 eV off on average (13% of the gap). That passed our check. Against 7 measured valence offsets of heterojunctions, HSE06 was 0.12 eV off on average (23% of their size). That missed our marks, but beat predicting no change between like cases. HSE06's isotropic hyperfine couplings were a median of 22% from 9 measured ones. That missed our marks, but beat predicting no change between like cases. A 4×4 k-mesh moved r²SCAN's formation energies of seven defects by up to 0.03 eV (about 1%) in a stack on Si that is 12 Å wide, and a Si vacancy's by 0.18 eV (about 5%) in one of 11 Å. The search for forms had one round unless the method says two, and it can miss a lower one, above all in a glass. After one round, a harder search put some charge over 0.1 eV lower in r²SCAN in 18 of 70 random defects, by 0.55 eV on average (19% of those formation energies) and up to 1.3. After two, a third round did so in 8 of 50 others, by 0.47 eV on average (23% of those formation energies) and up to 1.0. A state with fewer than two unpaired electrons had our DFT code's light search for lower electronic states, and its standard one lowered none of 180 such states. In 139 defects, VASP's r²SCAN levels on the same structures differed by 0.02 eV on average (0.8% of the first layer's HSE06 gap).", "notes": ["In HSE06 the conduction band of Si reaches into the gap of Si₀.₇₅Ge₀.₂₅, to 0.82 eV, so a level or a Fermi level over that lies in that band."], "conventions": "Edges, levels and orbitals count from each functional's own valence edge of Si₀.₇₅Ge₀.₂₅, where that layer comes nearest to the defect. A formation energy has the Fermi level there, and exchanges atoms with H₂ molecules. Atoms keep their numbers in the clean stack. The near atoms' places count from the defect's centre, with z across the layers. Each is at its periodic image nearest that, so a bond may cross the cell's edge. An IAO charge is an atom's charge in our DFT code's intrinsic atomic orbitals. A distortion includes any shift of whole layers against each other, which so small a cell can exaggerate.", "band_edges_eV": {"HSE06": {"Si₀.₇₅Ge₀.₂₅": {"valence": 0.0, "conduction": 1.01}, "Si": {"valence": -0.16, "conduction": 0.82}}, "HISS": {"Si₀.₇₅Ge₀.₂₅": {"valence": 0.0, "conduction": 1.27}, "Si": {"valence": -0.18, "conduction": 1.07}}, "TASK": {"Si₀.₇₅Ge₀.₂₅": {"valence": 0.0, "conduction": 0.94}, "Si": {"valence": -0.14, "conduction": 0.71}}, "r²SCAN": {"Si₀.₇₅Ge₀.₂₅": {"valence": 0.0, "conduction": 0.67}, "Si": {"valence": -0.14, "conduction": 0.47}}, "G₀W₀ from HSE06, in the bulk crystal, on HSE06's scale, with no like correction to the defect's levels": {"known_error": "G₀W₀'s edges aren't shown to be better than the hybrids'. It has no vertex terms or vibrations, its gap of Si is 1.41 eV, or 26% over the 1.12 measured at room temperature, and a start from r²SCAN made seven crystals' gaps 6 to 15% narrower.", "Si₀.₇₅Ge₀.₂₅": {"valence": -0.55, "conduction": 0.72}, "Si": {"valence": -0.71, "conduction": 0.55}}}, "lowest held charges as the Fermi level rises through the gap of Si₀.₇₅Ge₀.₂₅": {"HSE06": ["+1", "−1"], "HISS": ["+1", "−1"], "TASK": ["+1", "−1"], "r²SCAN": ["+1", "−1"]}, "charge_transition_levels": [{"charges": "+1/0", "eV": {"HSE06": 0.69, "HISS": 0.93, "TASK": 0.52, "r²SCAN": 0.39}, "against Si₀.₇₅Ge₀.₂₅": {"in the gap": ["HSE06", "HISS", "TASK", "r²SCAN"]}, "in_HSE06": {"both_charges_can_be_the_lowest": false, "mass_weighted_distortion_angstrom_root_u": 0.8, "from the edges of Si₀.₇₅Ge₀.₂₅, eV": {"over_valence": 0.69, "under_conduction": 0.32}, "from the edges of Si, eV": {"over_valence": 0.85, "under_conduction": 0.13}, "at the fixed atoms of charge 0": {"vertical_level_eV": 0.64, "relaxation_energy_eV": 0.05}, "eV in a cell of twice the area": 0.71}}, {"charges": "+1/−1", "eV": {"HSE06": 0.58, "HISS": 0.83, "TASK": 0.47, "r²SCAN": 0.37}, "against Si₀.₇₅Ge₀.₂₅": {"in the gap": ["HSE06", "HISS", "TASK", "r²SCAN"]}, "in_HSE06": {"both_charges_can_be_the_lowest": true, "mass_weighted_distortion_angstrom_root_u": 4.9, "note": "The two charges differ in their bonds, so the distortion and any relaxation energy include that rebonding, which may have a barrier.", "from the edges of Si₀.₇₅Ge₀.₂₅, eV": {"over_valence": 0.58, "under_conduction": 0.43}, "from the edges of Si, eV": {"over_valence": 0.75, "under_conduction": 0.24}, "eV in a cell of twice the area": 0.58}}, {"charges": "0/−1", "eV": {"HSE06": 0.47, "HISS": 0.74, "TASK": 0.42, "r²SCAN": 0.34}, "against Si₀.₇₅Ge₀.₂₅": {"in the gap": ["HSE06", "HISS", "TASK", "r²SCAN"]}, "in_HSE06": {"both_charges_can_be_the_lowest": false, "mass_weighted_distortion_angstrom_root_u": 5.1, "note": "The two charges differ in their bonds, so the distortion and any relaxation energy include that rebonding, which may have a barrier.", "from the edges of Si₀.₇₅Ge₀.₂₅, eV": {"over_valence": 0.47, "under_conduction": 0.54}, "from the edges of Si, eV": {"over_valence": 0.64, "under_conduction": 0.34}, "at the fixed atoms of charge −1": {"vertical_level_eV": 0.11, "relaxation_energy_eV": 0.37}, "eV in a cell of twice the area": 0.46}}], "U = E(q+1) + E(q−1) − 2E(q), in eV, by q": {"0": {"HSE06": -0.22, "HISS": -0.19, "TASK": -0.09, "r²SCAN": -0.05}}, "charge_states": [{"charge": "+1", "formation_energy_eV": {"HSE06": 1.03, "HISS": 0.87, "r²SCAN": 1.22}, "in_HSE06": {"net_spin_moment_mu_B": 0, "atoms": [{"atom": "H241", "bonds_angstrom": {"Si145": 1.592, "Si155": 1.592}, "bond_angles_degrees": [177.5], "iao_charge": -0.14}, {"atom": "Si145", "bonds_angstrom": {"H241": 1.592, "Si160": 2.344, "Si135": 2.347, "Si140": 2.348}, "bond_angles_degrees": [99.7, 100.1, 102.4, 116.1, 116.3, 117.5], "iao_charge": 0.23, "iao_charge_in_the_clean_stack": 0.0}, {"atom": "Si155", "bonds_angstrom": {"H241": 1.592, "Si148": 2.342, "Si168": 2.345, "Si165": 2.346}, "bond_angles_degrees": [100.3, 101.2, 101.2, 116.0, 116.1, 117.4], "iao_charge": 0.23, "iao_charge_in_the_clean_stack": 0.0}], "new_bonds_angstrom": {"Si145–H241": 1.59, "Si155–H241": 1.59}, "broken_bonds_angstrom": {"Si145–Si155": 3.18}, "largest_move_of_a_host_atom_angstrom": {"within 5 Å": 0.41, "beyond": 0.04}, "included_correction_for_periodic_images_eV": 0.06, "near_atoms_angstrom": {"H241": [-0.01, 0.01, -0.02], "Si145": [0.42, -1.24, -0.91], "Si155": [-0.41, 1.23, 0.92], "Si135": [-1.58, -1.59, -2.09], "Si140": [2.22, -0.31, -2.09], "Si165": [1.59, 1.58, 2.1], "Si168": [-2.22, 0.31, 2.11], "Si148": [-0.95, 2.84, -0.69], "Si160": [0.95, -2.85, 0.71], "Si128": [-2.14, 0.31, -3.39], "Si125": [1.53, 1.54, -3.39], "Si131": [0.93, 3.37, -2.01], "Si180": [2.14, -0.31, 3.41], "Si175": [-1.53, -1.54, 3.41], "Si138": [-2.78, 2.13, -2.01], "Si164": [-0.94, -3.38, 2.04], "Si170": [2.78, -2.14, 2.04]}}, "change of HSE06's formation energy in a cell of twice the area, eV": 0.0}, {"charge": "0", "formation_energy_eV": {"HSE06": 1.72, "HISS": 1.8, "r²SCAN": 1.62}, "in_HSE06": {"net_spin_moment_mu_B": 1, "atoms": [{"atom": "H241", "bonds_angstrom": {"Si145": 1.633, "Si155": 1.634}, "bond_angles_degrees": [179.5], "iao_charge": -0.11}, {"atom": "Si145", "bonds_angstrom": {"H241": 1.633, "Si160": 2.324, "Si135": 2.331, "Si140": 2.331}, "bond_angles_degrees": [99.5, 99.9, 101.2, 116.4, 116.6, 117.7], "iao_charge": 0.07, "iao_charge_in_the_clean_stack": 0.0}, {"atom": "Si155", "bonds_angstrom": {"H241": 1.634, "Si148": 2.322, "Si168": 2.329, "Si165": 2.33}, "bond_angles_degrees": [99.9, 100.3, 100.9, 116.4, 116.4, 117.7], "iao_charge": 0.07, "iao_charge_in_the_clean_stack": 0.0}], "new_bonds_angstrom": {"Si145–H241": 1.63, "Si155–H241": 1.63}, "broken_bonds_angstrom": {"Si145–Si155": 3.27}, "largest_move_of_a_host_atom_angstrom": {"within 5 Å": 0.45, "beyond": 0.05}, "hirshfeld_spins": {"Si145": 0.18, "Si155": 0.18}, "hyperfine_couplings_MHz": [{"atom": "Si155", "isotope": "Si-29", "isotropic": -118.8, "principal_values": [-175.5, -90.5, -90.5]}, {"atom": "Si145", "isotope": "Si-29", "isotropic": -117.5, "principal_values": [-174.1, -89.2, -89.1]}, {"atom": "H241", "isotope": "H-1", "isotropic": -52.9, "principal_values": [-66.0, -65.9, -26.6]}, {"atom": "Si148", "isotope": "Si-29", "isotropic": 5.6, "principal_values": [5.1, 5.1, 6.6]}], "localised_orbitals": [{"eV": 0.66, "spin": "up", "filling": 1.0, "share_on_the_near_atoms": 0.54, "largest_shares": {"Si145": 0.14, "Si155": 0.14, "H241": 0.08}}], "included_correction_for_periodic_images_eV": 0.0, "near_atoms_angstrom": {"H241": [0.0, 0.0, 0.0], "Si145": [0.43, -1.27, -0.93], "Si155": [-0.43, 1.27, 0.94], "Si135": [-1.56, -1.6, -2.09], "Si165": [1.57, 1.6, 2.1], "Si140": [2.22, -0.33, -2.09], "Si168": [-2.22, 0.34, 2.11], "Si148": [-0.96, 2.85, -0.67], "Si160": [0.96, -2.86, 0.69], "Si128": [-2.14, 0.3, -3.38], "Si125": [1.53, 1.53, -3.38], "Si180": [2.14, -0.3, 3.39], "Si175": [-1.53, -1.53, 3.39], "Si131": [0.93, 3.36, -2.01], "Si138": [-2.77, 2.13, -2.01], "Si164": [-0.93, -3.37, 2.03], "Si170": [2.77, -2.14, 2.03]}}, "change of HSE06's formation energy in a cell of twice the area, eV": 0.01, "higher_forms_without_the_electronic_search": {"HSE06": [{"eV_higher": 0.23, "net_spin_moment_mu_B": 1, "new_bonds_angstrom": {"Si145–H241": 1.65}}], "r²SCAN": [{"eV_higher": 0.26, "net_spin_moment_mu_B": 1, "new_bonds_angstrom": {"Si150–H241": 1.63}}]}}, {"charge": "−1", "formation_energy_eV": {"HSE06": 2.2, "HISS": 2.54, "r²SCAN": 1.96}, "in_HSE06": {"net_spin_moment_mu_B": 0, "atoms": [{"atom": "H241", "bonds_angstrom": {"Si145": 1.702}, "iao_charge": -0.24}], "new_bonds_angstrom": {"Si145–H241": 1.7}, "largest_move_of_a_host_atom_angstrom": {"within 5 Å": 0.35, "beyond": 0.05}, "included_correction_for_periodic_images_eV": 0.05, "near_atoms_angstrom": {"Si145": [0.58, -0.83, -0.47], "Si155": [-0.35, 0.97, 0.71], "H241": [1.89, -0.39, 0.52], "Si135": [-1.41, -1.49, -1.92], "Si165": [1.52, 1.53, 2.02], "Si168": [-2.18, 0.31, 2.04], "Si148": [-0.94, 2.78, -0.67], "Si140": [2.19, -0.29, -2.08], "Si160": [0.92, -2.83, 0.71], "Si128": [-2.13, 0.27, -3.34], "Si180": [2.14, -0.31, 3.37], "Si175": [-1.54, -1.54, 3.38], "Si131": [0.92, 3.37, -2.01], "Si170": [2.75, -2.15, 2.02], "Si138": [-2.77, 2.14, -2.02], "Si125": [1.53, 1.55, -3.4], "Si164": [-0.94, -3.4, 2.04]}}, "change of HSE06's formation energy in a cell of twice the area, eV": 0.0}], "agreement_of_the_functionals": {"formation_energies_of_one_sign": "3 of 3"}, "run_times": ["r²SCAN relaxation in our DFT code, 30 runs (240 to 241 atoms): 57 to 922 s each on 16 vCPUs (AMD EPYC, Intel Xeon, Intel Xeon 6975P-C, Intel Xeon Platinum 8488C).", "search of the defect's forms with the learned potential PET-MAD, 2 runs (241 atoms): 217 to 408 s each on 16 vCPUs (AMD EPYC).", "r²SCAN single point with a search for lower states in our DFT code, 4 runs (240 to 241 atoms): 108 to 431 s each on 16 vCPUs (AMD EPYC, AMD EPYC 9755, Intel Xeon).", "r²SCAN rough single points on the proposed forms in our DFT code, 8 runs (241 atoms): 57 to 212 s each on 16 vCPUs (AMD EPYC 9755, Intel Xeon, Intel Xeon 6975P-C).", "relaxations with a learned potential, and not DFT, 6 runs (241 atoms): 6 to 12 s each on one shared H100.", "HSE06 relaxation in our DFT code (240 atoms): 16 s on one H200.", "HSE06 single point with a search for lower states in our DFT code (240 atoms): 34 s on one H200.", "HSE06 relaxation in our DFT code, 2 runs (241 atoms): 476 to 538 s each on 16 vCPUs (Intel Xeon 6975P-C).", "HSE06 relaxation in our DFT code, 2 runs (241 atoms): 597 to 827 s each on 32 vCPUs (AMD EPYC 9755, Intel Xeon).", "HSE06 single point with a search for lower states in our DFT code, 5 runs (241 atoms): 38 to 45 s each on one H100.", "HISS single point with a search for lower states in our DFT code, 3 runs (241 atoms): 53 to 73 s each on one H100.", "HISS single point with a search for lower states in our DFT code (240 atoms): 56 s on one H200.", "TASK single point with a search for lower states in our DFT code, 3 runs (241 atoms): 11 to 15 s each on one H100.", "TASK single point with a search for lower states in our DFT code (240 atoms): 107 s on 16 vCPUs (AMD EPYC).", "HSE06 relaxation in our DFT code, 4 runs (480 to 481 atoms): 31 to 75 s each on one H100."]}